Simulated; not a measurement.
{"material": "Hf₂Ga₃ on α-Ga₂O₃(11-20)", "family": "contacts to zinc oxide and gallium oxide", "design": {"semiconductor": "alpha-Ga2O3", "face": "(11-20)", "contact": "Hf2Ga3"}, "name": "Hf₂Ga₃ on α-Ga₂O₃(11-20)", "semiconductor": "alpha-Ga2O3", "semiconductor_face": "(11-20)", "contact": "Hf2Ga3", "contact_structure": "relaxed from COD 1522706", "contact_space_group": "Fdd2", "spin": "none, so any magnetic order is left out", "terminating_element": null, "segregated_element": null, "method": "Periodic cells of alternating semiconductor and contact, each with two interfaces and its own orientation of the contact, which takes the strain. The learned potential PET-MAD chose each cell's endings and arrangement. Our DFT code then relaxed all but the semiconductor's middle in r²SCAN (PAW, 480 eV). A barrier joins r²SCAN's Fermi level to the bulk's HSE06 band edges through the electrostatic potential in that middle, with spin–orbit coupling in the valence edge. It and the interface energy are means of the cell's two interfaces. The interface energy is against the bulk semiconductor and the strained contact, whose strain energy is the learned potential's, at the chemical potentials given, which are in the middle of any range that is left free, and against the pure element for any added atoms. That with no reservoir has each cell at the potentials that favour it least, of those that the two crystals allow. A relaxation has settled once its forces are under 0.12 eV/Å and the next step promises under 0.03 eV, or once they are under 0.35 eV/Å and two steps have gained under 0.03 eV.", "check_against_measurements": {"summary": "This method failed its comparison with measurements on such contacts. Against published electron barriers of 28 contacts on ZnO and β-Ga₂O₃, it was 0.57 eV off (root mean square), and 0.28 eV too low on average. The difference between two contacts was 0.75 eV off, which is worse than the 0.25 eV of predicting none, as it makes barriers vary with the metal far more than measured ones do. Compounds and interface energies are unchecked. That comparison came before the search was made to favour stoichiometric faces, and a rerun of most of its cases was still worse than predicting none. The calculated gaps of ZnO and β-Ga₂O₃ are only 2.50 and 4.19 eV, against a measured 3.35 (as quoted in Allen's thesis, University of Canterbury, 2008) and 4.88 (as quoted by Mock et al., Physical Review B 96, 245205, 2017), so hole barriers are probably too low. So these values are this method's, and aren't known to be a real contact's.", "properties": {}}, "notes": ["every interface is clean and at 0 K; the search lets the outer 3 to 4 Å of each crystal mix, which for a reactive metal can take up most or all of the contact, as that may be only 11 Å thick", "the search is short and can miss the lowest arrangement, and the barriers have no image lowering or band bending", "the k-mesh is shifted to leave out the zone's centre, so states at a band's very edge aren't sampled; a negative barrier means that the Fermi level lies in the band, and its size is rough", "VASP supplied the band edges' small steps from the k-mesh to the true extrema, and the spin–orbit shift", "in choosing the cells, any more or less O than a stoichiometric face has was priced at whichever end of the semiconductor's range of chemical potentials favours it least"], "caution": "Some of these results are doubtful; see the notes after them.", "electron_barrier_eV": 0.43, "hole_barrier_eV": 4.2, "hse06_band_gap_eV": 4.62, "interface_energy_J_per_m2": -1.23, "interface_energy_with_no_reservoir_J_per_m2": -0.28, "values_are": "means over the cells", "cells_without_a_result": 0, "barrier_standard_error_eV": 0.3, "barrier_standard_error_is": "from the difference between a cell's two interfaces", "chemical_potentials_against_the_elements_eV": {"Ga": -0.47, "O": -3.14, "Hf": -0.7}, "cells": [{"contact_face": "(111)", "contact_strains_percent": [4.6, -5.3], "area_angstrom2": 38.7, "formula": "Ga50Hf15O56", "electron_barrier_eV": 0.43, "hole_barrier_eV": 4.2, "interface_energy_J_per_m2": -1.23, "rough_electron_barriers_at_the_semiconductors_upper_and_lower_faces_from_the_field_in_its_middle_eV": [0.13, 0.73], "k_mesh": [6, 4, 1], "largest_force_eV_per_angstrom": 0.057, "relaxation_settled": true, "thickest_mixed_layer_angstrom": 1.4, "contact_atoms": 33, "contact_atoms_over_3.6_angstrom_from_the_semiconductors": 16, "structure_from_the_learned_potential": {"lattice_angstrom": [[5.325, 0.0, 0.0], [0.659, 7.264, 0.0], [-1.577, 2.899, 37.4]], "species": ["Ga", "Ga", "Hf", "Ga", "Ga", "O", "Hf", "Hf", "Hf", "O", "O", "O", "O", "O", "O", "Ga", "Ga", "Ga", "Ga", "O", "O", "O", "O", "O", "O", "Ga", "Ga", "Ga", "Ga", "O", "O", "O", "O", "O", "O", "Ga", "Ga", "Ga", "Ga", "O", "O", "O", "O", "O", "O", "Ga", "Ga", "Ga", "Ga", "O", "O", "O", "O", "O", "O", "Ga", "Ga", "Ga", "Ga", "O", "O", "O", "O", "O", "O", "Ga", "Ga", "Ga", "Ga", "O", "O", "O", "O", "O", "O", "Ga", "Ga", "Ga", "Ga", "O", "O", "O", "O", "O", "O", "Ga", "Ga", "Ga", "Ga", "O", "O", "O", "O", "O", "O", "Hf", "Hf", "Hf", "O", "Ga", "Ga", "Ga", "Hf", "Ga", "Ga", "Hf", "Ga", "Hf", "Hf", "Ga", "Ga", "Ga", "Hf", "Ga", "Ga", "Hf", "Ga", "Hf", "Hf", "Ga", "Ga"], "cartesian_positions_angstrom": [[0.708, 5.852, -14.259], [2.253, 2.101, -13.946], [3.286, 4.898, -14.01], [4.892, 2.276, -13.833], [4.474, 7.166, -12.52], [2.407, 4.2, -12.25], [1.074, 0.782, -11.736], [3.66, 2.699, -11.372], [0.849, 5.096, -11.291], [2.171, 6.499, -10.593], [4.395, 4.342, -10.579], [5.418, 1.865, -10.387], [2.759, 1.753, -9.833], [1.404, 4.28, -9.492], [5.2, 6.484, -9.465], [4.266, 0.978, -8.777], [1.336, 2.551, -8.737], [1.694, 6.222, -8.676], [4.628, 4.733, -8.691], [4.75, 2.91, -8.06], [0.888, 0.747, -8.013], [3.166, 5.477, -7.774], [0.508, 5.419, -7.202], [2.129, 2.913, -7.028], [3.537, 0.705, -7.043], [4.025, 2.573, -6.263], [1.976, 4.658, -6.21], [4.351, 6.22, -6.216], [1.639, 1.06, -6.224], [3.87, 4.343, -5.509], [2.449, 6.549, -5.502], [5.484, 1.817, -5.289], [2.828, 1.813, -4.751], [1.201, 4.338, -4.505], [5.117, 6.555, -4.512], [1.357, 2.582, -3.738], [4.298, 1.05, -3.738], [4.627, 4.682, -3.738], [1.687, 6.214, -3.738], [0.873, 0.713, -2.982], [4.781, 2.919, -2.982], [3.157, 5.448, -2.76], [5.819, 5.448, -2.225], [3.536, 0.713, -2.003], [2.119, 2.919, -2.003], [4.349, 6.214, -1.246], [1.965, 4.682, -1.246], [1.635, 1.05, -1.246], [4.019, 2.582, -1.246], [3.865, 4.345, -0.489], [2.449, 6.551, -0.489], [5.49, 1.816, -0.267], [2.827, 1.816, 0.267], [1.203, 4.345, 0.489], [5.111, 6.551, 0.489], [1.357, 2.582, 1.246], [4.298, 1.05, 1.246], [4.627, 4.682, 1.246], [1.687, 6.214, 1.246], [0.873, 0.713, 2.003], [4.781, 2.919, 2.003], [3.157, 5.448, 2.225], [0.494, 5.448, 2.76], [3.536, 0.713, 2.982], [2.119, 2.919, 2.982], [4.349, 6.214, 3.738], [1.965, 4.682, 3.738], [1.635, 1.05, 3.738], [4.019, 2.582, 3.738], [3.86, 4.336, 4.521], [2.447, 6.556, 4.506], [5.488, 1.822, 4.764], [2.828, 1.818, 5.295], [1.204, 4.34, 5.508], [5.096, 6.56, 5.505], [1.665, 6.232, 6.193], [1.352, 2.565, 6.235], [4.625, 4.66, 6.226], [4.288, 1.072, 6.262], [0.86, 0.702, 7.026], [4.795, 2.923, 7.09], [3.149, 5.458, 7.208], [5.815, 5.458, 7.733], [2.112, 2.845, 8.033], [3.577, 0.751, 8.066], [1.961, 4.66, 8.587], [4.396, 6.218, 8.692], [1.616, 1.035, 8.725], [4.083, 2.576, 8.86], [2.441, 6.6, 9.487], [3.847, 4.377, 9.509], [0.233, 1.794, 9.934], [1.379, 4.416, 10.36], [3.004, 1.869, 10.512], [4.821, 6.544, 10.558], [3.074, 5.527, 11.132], [1.434, 2.751, 11.423], [4.31, 0.842, 11.755], [2.546, 4.093, 12.495], [1.485, 0.072, 13.125], [4.685, 3.558, 13.149], [4.682, 5.976, 13.851], [2.007, 4.636, 14.381], [3.473, 1.729, 14.472], [0.894, 2.088, 14.552], [5.32, -0.038, 15.93], [3.364, 6.573, 16.109], [4.618, 3.897, 16.141], [2.197, 2.018, 17.008], [1.741, 4.864, 17.107], [4.732, 1.611, 18.079], [1.97, 7.078, 18.506], [4.662, 6.196, 18.808], [3.407, 3.779, 18.88], [0.788, 3.568, 19.02], [2.594, 1.493, 20.298], [5.293, 0.872, 20.663], [1.913, 5.52, 20.882], [4.706, 3.587, 21.389], [4.441, 6.437, 21.642], [1.997, 3.136, 22.311]]}, "structure_relaxed_in_r2scan": {"lattice_angstrom": [[5.325, 0.0, 0.0], [0.659, 7.264, 0.0], [-1.558, 2.987, 37.282]], "species": ["Ga", "Ga", "Hf", "Ga", "Ga", "O", "Hf", "Hf", "Hf", "O", "O", "O", "O", "O", "O", "Ga", "Ga", "Ga", "Ga", "O", "O", "O", "O", "O", "O", "Ga", "Ga", "Ga", "Ga", "O", "O", "O", "O", "O", "O", "Ga", "Ga", "Ga", "Ga", "O", "O", "O", "O", "O", "O", "Ga", "Ga", "Ga", "Ga", "O", "O", "O", "O", "O", "O", "Ga", "Ga", "Ga", "Ga", "O", "O", "O", "O", "O", "O", "Ga", "Ga", "Ga", "Ga", "O", "O", "O", "O", "O", "O", "Ga", "Ga", "Ga", "Ga", "O", "O", "O", "O", "O", "O", "Ga", "Ga", "Ga", "Ga", "O", "O", "O", "O", "O", "O", "Hf", "Hf", "Hf", "O", "Ga", "Ga", "Ga", "Hf", "Ga", "Ga", "Hf", "Ga", "Hf", "Hf", "Ga", "Ga", "Ga", "Hf", "Ga", "Ga", "Hf", "Ga", "Hf", "Hf", "Ga", "Ga"], "cartesian_positions_angstrom": [[0.662, 5.858, -14.183], [2.245, 2.14, -13.903], [3.283, 4.965, -13.954], [4.891, 2.312, -13.774], [4.416, 7.183, -12.448], [2.402, 4.172, -12.219], [1.042, 0.788, -11.742], [3.643, 2.707, -11.332], [0.82, 5.136, -11.321], [2.134, 6.507, -10.556], [4.392, 4.345, -10.546], [5.409, 1.846, -10.326], [2.766, 1.773, -9.76], [1.357, 4.308, -9.441], [5.175, 6.494, -9.401], [4.258, 0.984, -8.765], [1.318, 2.555, -8.73], [1.698, 6.218, -8.688], [4.647, 4.74, -8.686], [4.755, 2.921, -8.012], [0.885, 0.74, -7.975], [3.166, 5.47, -7.734], [0.506, 5.427, -7.148], [2.123, 2.91, -6.989], [3.541, 0.713, -6.996], [4.025, 2.575, -6.26], [1.976, 4.662, -6.213], [4.353, 6.221, -6.214], [1.639, 1.06, -6.227], [3.862, 4.337, -5.474], [2.456, 6.558, -5.469], [5.485, 1.819, -5.256], [2.827, 1.812, -4.714], [1.205, 4.344, -4.479], [5.114, 6.55, -4.483], [1.357, 2.582, -3.738], [4.298, 1.05, -3.738], [4.627, 4.682, -3.738], [1.687, 6.214, -3.738], [0.873, 0.713, -2.982], [4.781, 2.919, -2.982], [3.157, 5.448, -2.76], [5.819, 5.448, -2.225], [3.536, 0.713, -2.003], [2.119, 2.919, -2.003], [4.349, 6.214, -1.246], [1.965, 4.682, -1.246], [1.635, 1.05, -1.246], [4.019, 2.582, -1.246], [3.865, 4.345, -0.489], [2.449, 6.551, -0.489], [5.49, 1.816, -0.267], [2.827, 1.816, 0.267], [1.203, 4.345, 0.489], [5.111, 6.551, 0.489], [1.357, 2.582, 1.246], [4.298, 1.05, 1.246], [4.627, 4.682, 1.246], [1.687, 6.214, 1.246], [0.873, 0.713, 2.003], [4.781, 2.919, 2.003], [3.157, 5.448, 2.225], [0.494, 5.448, 2.76], [3.536, 0.713, 2.982], [2.119, 2.919, 2.982], [4.349, 6.214, 3.738], [1.965, 4.682, 3.738], [1.635, 1.05, 3.738], [4.019, 2.582, 3.738], [3.862, 4.34, 4.494], [2.444, 6.55, 4.481], [5.49, 1.819, 4.73], [2.83, 1.812, 5.263], [1.193, 4.33, 5.475], [5.102, 6.567, 5.475], [1.666, 6.232, 6.193], [1.353, 2.558, 6.236], [4.623, 4.652, 6.224], [4.288, 1.07, 6.265], [0.871, 0.704, 7.001], [4.789, 2.908, 7.051], [3.142, 5.443, 7.149], [5.809, 5.45, 7.697], [2.111, 2.842, 7.985], [3.584, 0.736, 8.031], [1.967, 4.651, 8.572], [4.4, 6.213, 8.694], [1.629, 1.037, 8.74], [4.095, 2.564, 8.87], [2.453, 6.562, 9.415], [3.857, 4.378, 9.44], [0.235, 1.78, 9.897], [1.406, 4.369, 10.327], [2.99, 1.862, 10.428], [4.794, 6.533, 10.552], [3.071, 5.486, 11.113], [1.428, 2.698, 11.438], [4.272, 0.823, 11.777], [2.466, 4.111, 12.481], [1.512, 0.146, 13.094], [4.651, 3.538, 13.102], [4.695, 5.93, 13.812], [2.033, 4.633, 14.375], [3.457, 1.758, 14.471], [0.87, 2.13, 14.519], [5.318, -0.023, 15.83], [3.366, 6.654, 16.043], [4.654, 3.978, 16.132], [2.187, 2.099, 16.968], [1.776, 4.932, 17.089], [4.73, 1.67, 17.948], [1.961, 7.157, 18.456], [4.653, 6.283, 18.747], [3.418, 3.844, 18.875], [0.766, 3.627, 18.998], [2.6, 1.578, 20.252], [5.282, 1.026, 20.606], [1.938, 5.674, 20.836], [4.693, 3.729, 21.386], [4.447, 6.554, 21.56], [2.005, 3.252, 22.229]]}}], "notes_on_the_results": {"notes": ["in cell 1 one or more of the contact's atoms have at least four O neighbours, as in their oxide, which the mixed layer's thickness can miss; the barrier is that of this reacted interface", "at electron barriers under 0.27 eV the Fermi level is inside r²SCAN's own conduction band, whose electrons may hold the barrier up", "a negative interface energy may mean that the two crystals gain by reacting, or may come from where a free chemical potential was put in its range. The barrier is that of the arrangements found, and another search could give a different one", "the search could add or remove atoms at the chemical potentials given, as if from a reservoir, and the interface energy includes what that gained; had the two crystals been their only source, with pure elements left over, the same cells would give −0.28 J/m², or less if those elements reacted in turn"]}, "run_times": ["structure search with the learned potential PET-MAD (121 atoms): 630 s on 16 vCPUs (AMD EPYC).", "r²SCAN relaxation in our DFT code (121 atoms): 296 s on 16 vCPUs (Intel Xeon).", "r²SCAN single point in our DFT code (121 atoms): 754 s on 16 vCPUs (Intel Xeon)."]}